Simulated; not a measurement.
{"film": "amorphous In–Zn oxide (In:Zn = 1:2)", "defect": "an oxygen vacancy", "method": "Plane-wave PAW DFT in VASP 6.6.1, with the potentials In_d, Ga_d_GW, Zn, O and H, at 450 eV, in a periodic amorphous cell of about 72 metal atoms, made self-consistent at the one k-point (¼, ¼, ¼). Each run begins with a rough one in PBEsol, which in a charged cell gives a BRMIX warning, as it starts from neutral atoms. Every run is a single point at a structure that r²SCAN relaxed in our DFT code, in a cell that a learned potential had quenched. A defect's structure is a minimum from a search about one site. It needn't be the lowest there, nor its charge the stable one. The cell has one defect for about 100 O, and a uniform background cancels any charge. Its O are matched to the perfect film's by the least movement, which also names any vacant site, and a distance from the defect is from the nearest of that site and its H. The O K edge is the absorption of X-rays by one O's 1s electron, in the dipole approximation, as the mean of three polarisations. The cell is made self-consistent, without spin, with a whole 1s electron or half of one taken from that O and from the cell, in the meta-GGA r²SCAN or LAK. With that density held, the empty levels are found at four special k-points. A line's energy is its level, plus the cost in total energy of the whole hole in the same functional, plus one constant for each method, which puts crystalline ZnO's highest peak at 537.6 eV, the median of seven published spectra, which span 1.1 eV. Lines are Gaussians, 1 eV wide at half height, and there are no vibrations or excitations of a second electron. Everything is for 528 to 548 eV. The edge is where the cross-section first reaches 0.25 Mb, the mean energy is weighted by it, and a peak is a maximum that stands out by 3% of the highest. An initial-state shift is the depth of r²SCAN's 1s level with no hole, less the mean in the perfect cell. For that, the levels of the half of the atoms that lie furthest from the defect are aligned with the perfect cell's. The O is the hydroxyl's, or at a vacancy the one within 4 Å whose level the vacancy changes most, up or down. It's compared with the O at the same site of the perfect film. A film's spectrum would be the mean over all its O. In, Ga and Zn count as bonded to O within 2.65, 2.35 and 2.5 Å, and to H within 2.45, 2.2 and 2.25, and H to O within 1.3.", "film's_making": "The film is modelled by 7 cubic, periodic and stoichiometric cells of 156 atoms, with no surface and no hydrogen of their own. A learned potential cooled each from a melt, at 10 K/ps from 1,900 to 700 K, at no pressure. 1 more of this film's cells was dropped for beginning to crystallise. r²SCAN relaxed the cells to zero pressure, though a cube keeps a shear stress of about 1 GPa, and aged them: it put a vacancy (neutral, and +2) or a proton at each O, or a hydride beside each metal atom, relaxed, undid that and relaxed again, and kept any form that was over 0.04 eV lower with no O–O or metal–metal bond. A wider search can still find lower ones. A sputtered or ALD film isn't made so, and its structure may differ.", "known_errors": "At three sites in r²SCAN with a whole hole, a 3×3×3 mesh in place of the four k-points changed the cross-section by 1% on average, and moved the edge and peaks by at most 0.1 eV, though a faint peak can come or go. No larger cell was tried, and no second code has repeated a spectrum.", "lab_check": "Six measured peaks of crystalline β-Ga₂O₃, In₂O₃ and Mg(OH)₂ were compared with our nearest ones. On the scale that we had fixed beforehand, from the highest peaks of ZnO and MgO, r²SCAN's with a whole hole were 1.0 eV off on average, or 30% of the peaks' spacing, which misses our bar of 15%. That matched different peaks of MgO, so after seeing the spectra we set the scale here on ZnO alone. On it the miss is 0.5 eV (15%) with a whole hole in either functional, which is no fresh test. Half a hole does as well on the oxides, but gives no separate first peak in the hydroxide. The heights weren't checked, and we found no measured spectrum of a film like these or of a defect.", "series": "O K edges: oxygen vacancies in amorphous In–Zn oxide (In:Zn = 1:2)", "cell": {"name": "cell 1, site 131", "atoms_with_no_defect": "In24 Zn48 O84", "side_Å": 12.46, "film's_density_g/cm³": 6.17}, "charge": "0", "metals_about_the_vacant_site_in_the_perfect_film": "In2Zn3", "atoms_within_4_Å_of_the_defect_or_described_below,_by_their_numbers_in_this_cell,_xyz_in_Å": "the vacant site: 0.00 0.00 0.00; Zn 55: -0.19 1.92 0.54; In 11: 0.38 0.62 -1.90; Zn 58: -2.04 -0.63 -0.23; In 8: 1.26 -1.78 -0.26; O 141: -0.85 -2.24 -0.51; O 147: -2.11 1.35 0.18; Zn 69: -0.58 -0.74 2.36; O 128: -0.07 1.16 2.37; O 94: 0.64 -2.19 1.84; O 127: 1.06 -1.50 -2.38; O 139: -1.69 -0.47 -2.51; O 109: 2.86 -0.89 0.72; Zn 62: 3.18 0.85 -0.21; O 134: -2.51 -1.18 1.79; O 105: 2.53 0.85 -1.99; O 120: -0.81 2.51 -2.36; Zn 35: -0.75 -2.36 -2.63; In 18: 1.93 1.45 2.99; O 133: 0.52 3.74 0.94; In 20: -2.82 2.18 -1.60; In 23: -0.79 -3.65 1.16; O 149: 3.06 2.07 1.33", "about_this_form": ["In r²SCAN this form's highest filled level lies over the conduction edge or within 0.3 eV of it, so in a larger cell the band may take its electrons."], "O": "atom 141", "is": "the most changed O within 4 Å", "neighbours_(and_how_many_O_each_metal_has)": "Zn at 2.02 Å (5 O), Zn at 2.13 Å (5 O), In at 2.17 Å (5 O), In at 2.19 Å (5 O)", "from_the_defect_Å": 2.45, "in_the_perfect_film": "Zn at 2.05 Å (4 O), In at 2.19 Å (5 O), In at 2.22 Å (6 O), In at 2.30 Å (5 O), Zn at 2.33 Å (5 O)", "moved_from_there_Å": 1.13, "initial-state_shift_in_r²SCAN_eV": 0.04, "of_which_the_change_from_the_perfect_film_eV": 0.31, "absorption_in_the_perfect_film": {"cross-section_in_Mb_at_every_0.5_eV_from_528_eV": {"r²SCAN, whole hole": "0.00 0.00 0.00 0.00 0.01 0.03 0.10 0.22 0.39 0.68 0.96 1.12 1.13 0.95 0.69 0.52 0.47 0.48 0.51 0.56 0.58 0.62 0.68 0.64 0.57 0.59 0.62 0.57 0.54 0.54 0.54 0.53 0.49 0.40 0.34 0.33 0.35 0.35 0.32 0.29 0.27", "r²SCAN, half a hole": "0.00 0.00 0.00 0.01 0.04 0.09 0.17 0.27 0.45 0.69 0.92 1.16 1.28 1.11 0.80 0.65 0.61 0.61 0.63 0.63 0.66 0.77 0.79 0.70 0.68 0.74 0.75 0.70 0.68 0.68 0.68 0.65 0.55 0.46 0.43 0.44 0.45 0.40 0.36 0.33 0.30", "LAK, whole hole": "0.00 0.00 0.00 0.00 0.01 0.04 0.11 0.23 0.40 0.68 0.95 1.11 1.11 0.90 0.64 0.48 0.44 0.45 0.48 0.54 0.56 0.59 0.65 0.61 0.54 0.55 0.59 0.57 0.54 0.53 0.54 0.53 0.48 0.40 0.34 0.33 0.34 0.34 0.31 0.28 0.26"}, "peaks_in_eV_(and_Mb)": {"r²SCAN, whole hole": "533.8 (1.15), 539.1 (0.69), 540.9 (0.62)", "r²SCAN, half a hole": "534.0 (1.28), 538.8 (0.80), 540.8 (0.75)", "LAK, whole hole": "533.7 (1.14), 539.1 (0.66), 541.0 (0.59)"}, "edge_eV": {"r²SCAN, whole hole": 531.59, "r²SCAN, half a hole": 531.4, "LAK, whole hole": 531.56}, "mean_energy_eV": {"r²SCAN, whole hole": 538.52, "r²SCAN, half a hole": 538.63, "LAK, whole hole": 538.52}}, "absorption_with_the_defect": {"cross-section_in_Mb_at_every_0.5_eV_from_528_eV": {"r²SCAN, whole hole": "0.00 0.00 0.00 0.00 0.02 0.06 0.14 0.32 0.59 0.81 0.96 1.03 0.89 0.73 0.67 0.57 0.50 0.48 0.45 0.43 0.47 0.54 0.59 0.65 0.71 0.70 0.71 0.70 0.59 0.49 0.44 0.40 0.36 0.35 0.35 0.35 0.35 0.35 0.37 0.38 0.36", "r²SCAN, half a hole": "0.00 0.00 0.00 0.02 0.07 0.12 0.25 0.47 0.69 0.87 1.05 1.05 0.96 0.90 0.79 0.68 0.64 0.60 0.53 0.51 0.57 0.62 0.66 0.74 0.79 0.84 0.89 0.81 0.69 0.62 0.56 0.50 0.44 0.42 0.42 0.41 0.40 0.42 0.43 0.41 0.36", "LAK, whole hole": "0.00 0.00 0.00 0.00 0.02 0.07 0.15 0.34 0.61 0.80 0.94 1.00 0.85 0.69 0.63 0.53 0.47 0.46 0.44 0.42 0.45 0.51 0.57 0.62 0.68 0.68 0.68 0.68 0.58 0.48 0.43 0.39 0.36 0.34 0.34 0.34 0.34 0.35 0.37 0.38 0.36"}, "peaks_in_eV_(and_Mb)": {"r²SCAN, whole hole": "533.4 (1.03), 541.2 (0.72)", "r²SCAN, half a hole": "533.2 (1.08), 541.0 (0.89)", "LAK, whole hole": "533.4 (1.00), 540.2 (0.69)"}, "edge_eV": {"r²SCAN, whole hole": 531.35, "r²SCAN, half a hole": 531.0, "LAK, whole hole": 531.29}, "mean_energy_eV": {"r²SCAN, whole hole": 538.52, "r²SCAN, half a hole": 538.49, "LAK, whole hole": 538.52}}, "change_from_the_perfect_film_eV": {"edge": {"r²SCAN, whole hole": -0.24, "r²SCAN, half a hole": -0.41, "LAK, whole hole": -0.27}, "mean energy": {"r²SCAN, whole hole": 0.0, "r²SCAN, half a hole": -0.14, "LAK, whole hole": 0.0}}, "run_times": ["r²SCAN ground state, with core levels and field gradients, in VASP, 2 runs (155 to 156 atoms): 376 to 585 s each on 16 vCPUs (AMD EPYC).", "r²SCAN single point with a core hole, and its absorption at that density, in VASP, 2 runs (155 to 156 atoms): 996 to 1,846 s each on 16 vCPUs (AMD EPYC, Intel Xeon).", "r²SCAN single point with half a core hole, and its absorption at that density, in VASP, 2 runs (155 to 156 atoms): 1,026 to 1,273 s each on 16 vCPUs (AMD EPYC).", "LAK single point with a core hole, and its absorption at that density, in VASP, 2 runs (155 to 156 atoms): 1,317 to 1,571 s each on 16 vCPUs (AMD EPYC).", "LAK ground state, with core levels and field gradients, in VASP, 2 runs (155 to 156 atoms): 515 to 831 s each on 16 vCPUs (AMD EPYC)."]}